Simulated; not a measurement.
{"formula": "CeEuCo4Si4", "space_group": "P4/mmm", "property": "orbital make-up of the electronic states", "method": {"name": "r²SCAN, with Löwdin's projections of the states", "program": "our DFT code", "known_error": "In our tests on 61 crystals, our DFT code and VASP agreed within 0.05 eV on a centre and 1 point on a share nine times in ten, but another choice of orbitals often changes a share by 10 to 60% of itself, and typically moves a centre by 0.1 eV, or by 0.3 for an early metal's d and 0.7 for a metal's p."}, "notes": ["Our DFT code projects the states on free atoms' orbitals, made orthogonal by Löwdin's method, and our own script averages over energy, so counts and shares are approximate.", "A shell's centre is the mean energy of the middle 80% of its filled states, over all its element's atoms, and its marks are the means around their 10% and 90% points. Its count includes its share of the bonds, so a formally empty shell has one too.", "Energies are from the Fermi level, and states are counted down to −12 eV, or −17 for Ce 5d, Eu 5d and Si 3p. A shell may have gaps between its marks, so its centre is a mean and needn't be a level. Weight in a distant band can pull a mark far out, and the centre too.", "Densities of states are of both spins, and are converged to about 5%, except beside narrow peaks and in dips. Those at the Fermi level are averaged over about 0.1 eV, so beside a steep edge they take in its tail.", "The rest of the states lies in shells that aren't named, such as most elements' outer s, or in no orbital, as between the atoms. Most metals' empty p shells aren't projected on, so their neighbours' counts and shares take in part of that weight.", "The d shells of Ce and Eu are wide enough to take in part of the neighbours' states, so their weight in the filled states and at the Fermi level can be too high.", "These states are calculated without spin–orbit coupling, which would split Ce 4f and Eu 4f.", "The remaining notes are on the crystal's structure and ground state.", "r²SCAN can give a metal moments that are too large, or that the real one lacks, and can choose the wrong order."], "caution": "The crystal's structure or ground state is in some doubt; see the notes after the results.", "values": {"filled_shells": {"Ce 5d": {"electrons_per_atom": 2.5, "centre_eV": -2.98, "lower_mark_eV": -8.1, "upper_mark_eV": -0.5}, "Ce 4f": {"electrons_per_atom": 1.0, "centre_eV": -0.71, "lower_mark_eV": -2.7, "upper_mark_eV": -0.2}, "Eu 5d": {"electrons_per_atom": 2.1, "centre_eV": -3.35, "lower_mark_eV": -8.6, "upper_mark_eV": -0.4}, "Eu 4f": {"electrons_per_atom": 6.7, "centre_eV": -0.5, "lower_mark_eV": -0.8, "upper_mark_eV": -0.3}, "Co 3d": {"electrons_per_atom": 8.0, "centre_eV": -1.97, "lower_mark_eV": -3.7, "upper_mark_eV": -0.7}, "Si 3p": {"electrons_per_atom": 2.9, "centre_eV": -3.32, "lower_mark_eV": -5.7, "upper_mark_eV": -1.1}}, "states_at_the_fermi_level_per_eV_per_atom": 0.64, "mean_states_per_eV_per_atom_in_ranges_from_the_fermi_level": {"−1.5 to 0 eV": 1.52, "−0.3 to 0 eV": 1.09, "0 to 0.3 eV": 0.74, "0 to 1.5 eV": 1.32}, "shares_at_the_fermi_level_percent": {"Co 3d": 39, "Si 3p": 18, "Ce 5d": 12, "Eu 4f": 12, "Eu 5d": 6, "Ce 4f": 6, "the rest": 7}, "states_at_the_fermi_level_per_eV_per_atom_of_its_element": {"Ce 5d": 0.78, "Ce 4f": 0.39, "Eu 5d": 0.4, "Eu 4f": 0.74, "Co 3d": 0.61, "Si 3p": 0.28}}, "structure": {"cell": {"a": 3.986, "c": 9.65}, "sites": [["Ce", "1a", 0, 0, 0], ["Eu", "1d", 0.5, 0.5, 0.5], ["Co", "4i", 0, 0.5, 0.2465], ["Si", "2g", 0, 0, 0.3603], ["Si", "2h", 0.5, 0.5, 0.1347]], "relaxed_in": "r²SCAN", "starting_structure": "a calculated one, made by putting other elements into a structure from the Materials Project or the Crystallography Open Database and relaxing it with the learned potential PET-OMat"}, "ground_state": {"method": "r²SCAN", "program": "our DFT code", "energy_above_hull_meV_per_atom": 8, "magnetic_order": "ferrimagnetic", "kind_of_order_is_decided_in_this_method": false}, "notes_on_the_results": {"notes": ["Within 1.5 eV of the Fermi level the density of states, per eV and atom and averaged over about 0.1 eV, is highest (2.28) at +1.10 eV. It stays above half of that from +0.73 to +1.38 eV. Within 1.5 eV of the Fermi level it is lowest (0.63) at +0.10 eV.", "The remaining notes are on the crystal's structure and ground state.", "r²SCAN leaves the 4f electron of trivalent Ce at the Fermi level, which can make an insulator a metal. A partly filled 4f shell has several states in r²SCAN, and a calculation can end in one that is up to 0.1 eV per atom above the lowest. r²SCAN puts Eu's filled 4f levels too high, which narrows the gap of a compound of divalent Eu or closes it, and its volume can be 5% too small. It also binds trivalent Eu too weakly, by about 0.6 eV for each Eu atom beyond its usual error, in our test against measurement. r²SCAN puts the magnetic metals Cr, Fe and Co too low in energy beside many of their compounds, so one that has been made can seem unstable, most of all where that element is among its competing phases.", "The magnetic order is undecided, since the lowest states are too close to rank with confidence."]}, "run_times": {"this_property": ["Our DFT code, r²SCAN single point with density of states (10 atoms, 324 k-points, 2,023-point k-mesh for the density of states, spin-polarised): 62 s on 16 vCPUs (Intel Xeon)."]}}